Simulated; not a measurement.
{"formula": "MgSiP2", "space_group": "I-42d", "property": "effective masses", "method": {"name": "r²SCAN without spin–orbit coupling or phonons, as the bare bands' conductivity masses, averaged over each edge's carriers at 300 K", "program": "The DFT code and BoltzTraP2 26.3.1", "known_error": "In our tests against HSE06 with spin–orbit coupling, r²SCAN's mean masses were 8% off for the electrons of 12 semiconductors and 13% off for the holes of nine, which were mostly too light."}, "notes": ["A carrier's mass is the harmonic mean over directions.", "The distance to the next band is the least at one k-point, among the states within 0.1 eV of the edge.", "The remaining notes are on the crystal's structure and ground state.", "The gap in r²SCAN is typically 20 to 30% too narrow, by our tests."], "structure": {"cell": {"a": 5.721, "c": 10.195}, "sites": [["Mg", "4a", 0, 0, 0], ["Si", "4b", 0, 0, 0.5], ["P", "8d", 0.2927, 0.25, 0.125]], "relaxed_in": "r²SCAN", "starting_structure": "a calculated one from the Open Quantum Materials Database"}, "values": {"electron_mass_mₑ": 0.36, "electron_masses_by_direction_mₑ": {"in the ab plane": 0.35, "along c": 0.39}, "electron_density_of_states_mass_mₑ": 0.35, "effective_density_of_conduction_states_at_300_K_per_cm3": 5.3e+18, "conduction_bottom_at": "Γ", "distance_to_the_next_conduction_band_eV": 1.14, "hole_mass_mₑ": 0.54, "hole_masses_by_direction_mₑ": {"in the ab plane": 0.66, "along c": 0.4}, "hole_density_of_states_mass_mₑ": 0.52, "effective_density_of_valence_states_at_300_K_per_cm3": 9.3e+18, "valence_top_at": "Γ", "distance_to_the_next_valence_band_eV": 0.21}, "ground_state": {"method": "r²SCAN", "program": "dft", "energy_above_hull_meV_per_atom": 0, "magnetic_order": "none"}, "run_times": {"this_property": ["r²SCAN single point with band energies, 2 runs (8 atoms, 75 k-points): 4 s (bands at 40 k-points) and 6 s (bands at 103 k-points) on 4 vCPUs (AMD EPYC).", "r²SCAN single point with band energies, 4 runs (8 atoms, 75 k-points): from 6 s (bands at 205 k-points) to 15 s (bands at 320 k-points) on 16 vCPUs (AMD EPYC), summing to 37 s.", "BoltzTraP2, band interpolation and Boltzmann transport (8 atoms, 4 bands, 571 irreducible k-points): 21 s on 4 vCPUs (AMD EPYC).", "Together these used 12 vCPU-minutes."]}}